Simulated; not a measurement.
{"material": "amorphous SiO₂/largely crystalline HfO₂ with an oxide layer of 75% Ag and 25% B", "family": "dipole layers between amorphous silica and largely crystalline hafnia", "design": {"dopant": "B", "codopant": "Ag", "share": 75}, "added_cations_1e14_per_cm2": {"Ag": 5.44, "B": 1.81}, "method": "Learned potentials made this structure. NEP89 quenched the two films, and PET-MAD relaxed them, and then, with every mass set to 25 u, melted the middle of the stack at 5000 K, held it at 3200 K for 4.5 ps, cooled it to 1400 K in 9 ps and then to 100 K, and relaxed it. r²SCAN at 500 eV (PAW, Γ point, dipole correction) then relaxed it for up to 12 steps, towards 0.12 eV/Å. Atoms tagged 0 stayed where the potentials put them, and those tagged 2 moved as one body. The undoped stacks' and crystalline oxides' values were calculated beforehand in the DFT code, with the same PAW files. A threshold shift is the vacuum step of a blank, which is the same stack with a layer of HfO₂, less this stack's.", "check_against_measurements": "This method missed its check: for six elements, differences between mean shifts were 0.32 V off, where 0.25 was allowed and predicting no change gives 0.44. That supports a large change's direction, and not its size. The other quantities are unchecked. No measured shift was compared for Ag. No measured shift was compared for B.", "limits": "There is no silicon channel, gate metal or fixed charge, and the layer was put at the interface by hand. The potentials have no explicit long-range electrostatics. PET-MAD's energies favour large dipoles more than r²SCAN's do, so it probably exaggerates differences between layers. The slab's free faces can set its gap. The melt's height is fixed by an assumed volume for each oxide, which the added thickness mostly repeats.", "note": "This is one small glass. Its step scatters from glass to glass by 0.6 to 1.2 V, depending on the layer, so only the mean of many is a prediction. A state's shares are as the DFT code divides it among the atoms, and another division would give other shares.", "zero_of_the_shifts": "The blank only adds HfO₂ to HfO₂, which should shift nothing, yet its vacuum step lies 0.26 ± 0.05 V from that of the stack with no layer, for an unknown cause. So the zero of these shifts is unsure by about that much, and those from the blank were mostly more negative than the measured ones.", "threshold_shift_of_all_cells_V": {"mean": -0.777, "standard_error": 0.094, "cells": 124, "mean_from_the_stack_with_no_layer": -0.51}, "r2SCAN": {"vacuum_step_hafnia_less_silica_eV": -1.247, "slab_gap_eV": 2.321, "highest_filled_state_shares": {"O": 0.41, "Si": 0.01, "Hf": 0.01, "Ag": 0.57, "B": 0.0}, "lowest_empty_state_shares": {"O": 0.38, "Si": 0.02, "Hf": 0.03, "Ag": 0.57, "B": 0.0}, "threshold_shift_V": 0.331, "largest_force_left_eV_per_angstrom": 0.1, "dopants": {"Ag": {"effective_coordination_number": 2.68, "oxygen_bond_angstrom": 2.277, "share_of_its_oxygens_on_Si": 0.58, "share_of_its_oxygens_on_Hf": 0.75}, "B": {"effective_coordination_number": 2.95, "oxygen_bond_angstrom": 1.363, "share_of_its_oxygens_on_Si": 0.67, "share_of_its_oxygens_on_Hf": 0.33}}, "Si_O_Si_bridges": 43, "oxygens_on_one_Si": 10, "O_O_bonds": 0}, "structure_from_the_learned_potentials": {"cell_angstrom": [10.5, 10.5, 29.0], "elements": "O O O O O O O O O O Si O O Si O Si O Si Si Si O O Si O Si Si O O O O O O O O O Si Si Si Si O O O O Si Si Si Si O O O O O O Si O Si Si Si O Si Si O O O Si O O O O O O O O O Hf O O Hf O O O O Hf Hf O Hf Hf O O O O O O O Hf Hf Hf O O O Hf O O O O Hf O O O O O Hf Hf O O O O Hf O O O Hf Hf O O Hf Hf O O O Hf O Hf O O Hf Hf O Hf O Hf O O O O O Ag O O Ag B Ag Ag O Ag Ag O B", "tags": "11111101011001100110110011000111111010000000110010101101010001010100000021221212222211112112111112211221111222121222221121212211222221111121221111111111111111", "positions_angstrom": [[2.018, 5.177, 12.194], [1.675, 8.089, 17.652], [9.716, 10.106, 11.169], [1.409, 0.543, 10.222], [10.047, 5.012, 11.282], [4.984, 1.876, 16.343], [4.453, 9.65, 7.048], [2.202, 1.358, 15.831], [8.537, 1.467, 6.599], [8.436, 7.009, 10.828], [3.591, 5.572, 12.333], [7.376, 3.233, 5.286], [0.946, 4.693, 7.288], [4.202, 2.656, 12.54], [5.984, 0.092, 10.883], [6.876, 3.673, 9.209], [5.668, 2.308, 6.811], [6.378, 0.612, 12.363], [1.782, 2.087, 10.572], [7.638, 4.477, 6.327], [7.61, 4.595, 10.294], [6.967, 2.118, 9.668], [7.037, 1.801, 6.071], [3.736, 7.984, 9.106], [3.758, 1.38, 15.363], [10.493, 10.32, 9.797], [4.227, 7.091, 6.7], [0.634, 2.072, 6.879], [2.06, 8.692, 7.181], [8.034, 8.773, 12.607], [4.452, 4.224, 12.433], [4.057, 6.292, 10.974], [7.965, 0.817, 12.698], [0.818, 2.772, 11.691], [0.132, 4.163, 13.754], [10.15, 5.696, 7.311], [7.27, 7.511, 11.858], [1.544, 3.213, 7.617], [5.978, 0.838, 9.458], [6.539, 0.26, 5.694], [0.088, 8.867, 9.013], [5.784, 6.479, 8.676], [7.687, 3.846, 7.825], [4.573, 2.698, 7.937], [4.414, 6.921, 15.142], [4.926, 7.174, 9.919], [0.469, 8.68, 7.431], [9.09, 5.178, 6.186], [6.02, 7.926, 10.851], [5.279, 3.87, 8.851], [5.782, 10.046, 13.408], [10.352, 9.984, 6.656], [3.249, 2.136, 11.32], [9.038, 10.038, 12.622], [9.738, 0.863, 8.786], [0.641, 4.309, 12.223], [5.798, 6.813, 7.069], [8.915, 5.587, 10.29], [4.536, 1.378, 8.893], [9.944, 0.983, 7.185], [3.575, 8.362, 7.518], [6.807, 6.5, 12.985], [6.461, 5.6, 6.24], [3.649, 2.349, 14.037], [6.073, 9.755, 6.91], [5.695, 2.054, 12.51], [9.519, 5.755, 8.805], [6.605, 8.215, 6.758], [3.15, 3.108, 7.276], [6.627, 10.364, 8.326], [1.504, 2.949, 9.205], [10.481, 7.232, 6.914], [4.404, 1.338, 21.897], [7.47, 7.516, 18.684], [0.902, 8.059, 23.286], [0.9, 9.313, 21.703], [7.812, 10.34, 17.954], [6.151, 5.474, 22.186], [4.012, 10.343, 14.938], [0.904, 6.587, 21.899], [6.15, 4.099, 23.656], [7.898, 9.315, 21.704], [9.652, 5.476, 22.186], [4.404, 2.807, 23.288], [1.551, 8.791, 15.379], [0.818, 3.855, 19.479], [9.584, 1.397, 18.175], [0.885, 5.573, 18.2], [7.901, 6.59, 21.896], [9.266, 7.124, 16.386], [0.354, 2.9, 17.744], [0.905, 4.061, 21.706], [4.686, 7.53, 18.629], [6.161, 5.152, 19.984], [2.775, 6.515, 18.536], [4.164, 3.725, 19.682], [0.661, 0.092, 15.648], [2.654, 1.66, 23.714], [2.651, 4.1, 23.665], [10.07, 10.148, 13.853], [7.867, 3.763, 19.55], [9.647, 1.661, 23.714], [2.654, 6.911, 23.714], [2.516, 2.765, 19.485], [9.462, 1.076, 16.068], [9.449, 6.425, 18.27], [9.499, 5.201, 19.999], [6.151, 9.351, 23.662], [7.902, 1.342, 21.888], [4.402, 6.589, 21.895], [4.237, 4.989, 18.101], [9.649, 0.225, 22.187], [6.061, 6.124, 18.157], [6.15, 6.908, 23.713], [9.652, 6.91, 23.712], [4.408, 9.314, 21.701], [4.399, 4.062, 21.705], [2.651, 0.225, 22.186], [2.548, 7.971, 19.904], [5.774, 2.523, 19.455], [0.901, 1.337, 21.903], [4.231, 9.291, 19.596], [4.403, 8.059, 23.286], [9.604, 2.679, 19.86], [2.652, 9.352, 23.655], [7.902, 2.809, 23.282], [6.097, 1.054, 18.122], [7.795, 2.378, 18.018], [7.902, 4.067, 21.7], [6.156, 1.658, 23.711], [7.901, 8.059, 23.287], [9.65, 4.102, 23.658], [6.154, 0.222, 22.186], [2.637, 5.248, 20.117], [0.537, 10.393, 17.706], [1.014, 9.324, 19.431], [8.066, 9.197, 19.592], [5.526, 6.091, 16.007], [0.902, 2.81, 23.29], [6.191, 10.231, 19.996], [2.653, 5.472, 22.191], [9.647, 9.352, 23.659], [9.688, 0.014, 19.964], [7.862, 5.065, 17.948], [2.616, 10.478, 20.054], [3.104, 7.079, 16.179], [7.796, 6.844, 14.793], [3.81, 6.343, 13.755], [9.867, 8.038, 19.397], [5.372, 3.944, 15.873], [2.072, 8.053, 16.346], [0.996, 3.455, 15.763], [8.553, 9.243, 16.041], [4.557, 10.333, 17.976], [9.355, 2.322, 14.2], [10.256, 5.805, 15.053], [5.152, 8.321, 14.851], [4.976, 9.582, 14.384]]}, "structure_after_r2SCAN": {"cell_angstrom": [10.5, 10.5, 29.0], "elements": "O O O O O O O O O O Si O O Si O Si O Si Si Si O O Si O Si Si O O O O O O O O O Si Si Si Si O O O O Si Si Si Si O O O O O O Si O Si Si Si O Si Si O O O Si O O O O O O O O O Hf O O Hf O O O O Hf Hf O Hf Hf O O O O O O O Hf Hf Hf O O O Hf O O O O Hf O O O O O Hf Hf O O O O Hf O O O Hf Hf O O Hf Hf O O O Hf O Hf O O Hf Hf O Hf O Hf O O O O O Ag O O Ag B Ag Ag O Ag Ag O B", "tags": "11111101011001100110110011000111111010000000110010101101010001010100000021221212222211112112111112211221111222121222221121212211222221111121221111111111111111", "positions_angstrom": [[1.91, 4.942, 11.912], [0.602, 7.663, 17.257], [9.31, 10.054, 10.983], [1.236, 0.486, 10.338], [9.908, 5.112, 11.324], [4.228, 1.612, 16.126], [4.453, 9.65, 7.048], [1.515, 1.199, 15.642], [8.537, 1.467, 6.599], [8.296, 7.068, 10.711], [3.424, 5.465, 12.148], [7.376, 3.233, 5.286], [0.946, 4.693, 7.288], [3.857, 2.634, 12.592], [5.747, 0.114, 10.875], [6.876, 3.673, 9.209], [5.668, 2.308, 6.811], [5.989, 0.463, 12.425], [1.586, 2.058, 10.566], [7.638, 4.477, 6.327], [7.57, 4.613, 10.287], [6.966, 2.114, 9.695], [7.037, 1.801, 6.071], [3.736, 7.984, 9.106], [3.024, 1.266, 15.082], [10.36, 10.279, 9.809], [4.227, 7.091, 6.7], [0.634, 2.072, 6.879], [2.06, 8.692, 7.181], [7.838, 8.66, 12.631], [4.32, 4.169, 12.519], [4.013, 6.107, 10.804], [7.581, 0.705, 12.677], [0.514, 2.717, 11.593], [-0.008, 4.151, 13.69], [10.15, 5.696, 7.311], [7.101, 7.469, 11.748], [1.544, 3.213, 7.617], [5.978, 0.838, 9.458], [6.539, 0.26, 5.694], [0.088, 8.867, 9.013], [5.784, 6.479, 8.676], [7.687, 3.846, 7.825], [4.573, 2.698, 7.937], [3.649, 6.87, 14.953], [4.87, 7.122, 9.881], [0.469, 8.68, 7.431], [9.09, 5.178, 6.186], [5.866, 7.99, 10.8], [5.279, 3.87, 8.851], [5.45, 9.766, 13.389], [10.352, 9.984, 6.656], [3.048, 2.149, 11.282], [8.724, 10.014, 12.474], [9.738, 0.863, 8.786], [0.466, 4.248, 12.155], [5.798, 6.813, 7.069], [8.838, 5.638, 10.258], [4.536, 1.378, 8.893], [9.944, 0.983, 7.185], [3.575, 8.362, 7.518], [6.501, 6.314, 12.649], [6.461, 5.6, 6.24], [2.988, 2.464, 13.956], [6.073, 9.755, 6.91], [5.241, 1.832, 12.806], [9.519, 5.755, 8.805], [6.605, 8.215, 6.758], [3.15, 3.108, 7.276], [6.627, 10.364, 8.326], [1.504, 2.949, 9.205], [10.481, 7.232, 6.914], [3.216, 0.897, 21.538], [6.363, 7.098, 18.365], [-0.286, 7.618, 22.928], [-0.289, 8.872, 21.345], [6.728, 9.93, 17.611], [4.962, 5.034, 21.828], [3.343, 10.384, 14.297], [-0.284, 6.147, 21.54], [4.962, 3.659, 23.298], [6.71, 8.874, 21.345], [8.463, 5.036, 21.828], [3.215, 2.367, 22.93], [0.821, 8.696, 15.127], [-0.308, 3.432, 19.144], [8.468, 0.972, 17.834], [-0.248, 5.152, 17.868], [6.713, 6.15, 21.538], [8.396, 6.846, 16.164], [-0.73, 2.468, 17.411], [-0.284, 3.621, 21.348], [3.548, 7.151, 18.327], [4.991, 4.732, 19.655], [1.642, 6.1, 18.188], [3.041, 3.323, 19.307], [-0.05, -0.032, 15.481], [1.465, 1.219, 23.356], [1.463, 3.66, 23.306], [9.867, 10.283, 13.543], [6.708, 3.327, 19.197], [8.458, 1.22, 23.355], [1.465, 6.471, 23.356], [1.4, 2.355, 19.131], [8.561, 0.713, 15.714], [8.298, 6.016, 17.971], [8.34, 4.774, 19.662], [4.963, 8.911, 23.303], [6.714, 0.902, 21.53], [3.213, 6.149, 21.536], [3.108, 4.595, 17.712], [8.461, -0.216, 21.829], [4.922, 5.761, 17.872], [4.962, 6.468, 23.355], [8.463, 6.47, 23.354], [3.219, 8.873, 21.343], [3.21, 3.622, 21.347], [1.463, -0.215, 21.828], [1.39, 7.545, 19.554], [4.696, 2.134, 19.159], [-0.288, 0.897, 21.545], [3.075, 8.923, 19.224], [3.215, 7.618, 22.928], [8.458, 2.263, 19.498], [1.464, 8.911, 23.297], [6.713, 2.368, 22.924], [5.027, 0.643, 17.827], [6.691, 1.977, 17.645], [6.713, 3.626, 21.342], [4.968, 1.217, 23.353], [6.712, 7.619, 22.929], [8.462, 3.662, 23.299], [4.966, -0.218, 21.827], [1.497, 4.824, 19.756], [-0.466, 10.051, 17.459], [-0.129, 8.887, 19.108], [6.934, 8.786, 19.247], [4.668, 5.911, 15.778], [-0.287, 2.37, 22.932], [5.034, 9.807, 19.644], [1.464, 5.032, 21.833], [8.458, 8.912, 23.3], [8.523, -0.402, 19.626], [6.711, 4.651, 17.592], [1.45, 10.062, 19.71], [2.221, 6.849, 15.815], [7.035, 6.414, 14.604], [3.361, 6.441, 13.435], [8.726, 7.627, 19.079], [5.084, 3.652, 15.564], [1.18, 7.798, 16.028], [0.305, 3.337, 15.74], [7.694, 8.996, 15.566], [3.421, 9.987, 17.614], [8.791, 2.358, 14.111], [9.625, 5.717, 14.825], [4.337, 8.332, 14.887], [4.36, 9.496, 14.174]]}, "run_times": ["melt and quench of 2 cells with the learned potential PET-MAD, 64 runs (158 atoms): 3,214 to 6,331 s each on 4 vCPUs (AMD EPYC, Intel Xeon).", "r²SCAN relaxation, 126 runs (158 atoms): 135 to 856 s each on 16 vCPUs (AMD EPYC, Intel Xeon).", "HSE06 single point, 4 runs (158 atoms): 378 to 540 s each on 16 vCPUs (AMD EPYC)."]}